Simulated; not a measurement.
{"material": "amorphous SiO₂/largely crystalline HfO₂ with an oxide layer of 75% Ti and 25% Tb", "family": "dipole layers between amorphous silica and largely crystalline hafnia", "design": {"dopant": "Tb", "codopant": "Ti", "share": 75}, "added_cations_1e14_per_cm2": {"Tb": 1.81, "Ti": 5.44}, "method": "Learned potentials made this structure. NEP89 quenched the two films, and PET-MAD relaxed them, and then, with every mass set to 25 u, melted the middle of the stack at 5000 K, held it at 3200 K for 4.5 ps, cooled it to 1400 K in 9 ps and then to 100 K, and relaxed it. r²SCAN in our DFT code at 500 eV (PAW, Γ point, dipole correction) then relaxed it for up to 12 steps, towards 0.12 eV/Å. Atoms tagged 0 stayed where the potentials put them, and those tagged 2 moved as one body. The undoped stacks' and crystalline oxides' values were calculated beforehand in our DFT code, with the same PAW files. A threshold shift is the vacuum step of a blank, which is the same stack with a layer of HfO₂, less this stack's. The learned potential is poor for open 4f shells, so it melted Y in place of Tb, and only the DFT relaxation tells the two apart. There Tb is trivalent, with its 4f electrons held in the core, so their levels are left out of the gap.", "check_against_measurements": "This method missed its check: for six elements, differences between mean shifts were 0.32 V off, where 0.25 was allowed and predicting no change gives 0.44. That supports a large change's direction, and not its size. The other quantities are unchecked. No measured shift was compared for Tb. Measured with Ti alone, in other stacks: about +0.25 V for 1 nm of its oxide (Maeng et al., Applied Physics Letters 96, 082905, 2010).", "limits": "There is no silicon channel, gate metal or fixed charge, and the layer was put at the interface by hand. The potentials have no explicit long-range electrostatics. PET-MAD's energies favour large dipoles more than r²SCAN's do, so it probably exaggerates differences between layers. The slab's free faces can set its gap. The melt's height is fixed by an assumed volume for each oxide, which the added thickness mostly repeats.", "note": "This is one small glass. Its step scatters from glass to glass by 0.6 to 1.2 V, depending on the layer, so only the mean of many is a prediction. A state's shares are as our DFT code divides it among the atoms, and another division would give other shares.", "caution": "Some of these results are doubtful; see the notes after them.", "zero_of_the_shifts": "The blank only adds HfO₂ to HfO₂, which should shift nothing, yet its vacuum step lies 0.26 ± 0.05 V from that of the stack with no layer, for an unknown cause. So the zero of these shifts is unsure by about that much, and those from the blank were mostly more negative than the measured ones. This layer's mean shift is negative from the blank and positive from the stack with no layer, so the calculation doesn't show which way it moves a threshold.", "threshold_shift_of_all_cells_V": {"mean": -0.127, "standard_error": 0.06, "cells": 128, "mean_from_the_stack_with_no_layer": 0.138}, "r2SCAN": {"vacuum_step_hafnia_less_silica_eV": -1.899, "slab_gap_eV": 3.105, "highest_filled_state_shares": {"O": 0.96, "Si": 0.03, "Hf": 0.0, "Tb": 0.01, "Ti": 0.0}, "lowest_empty_state_shares": {"O": 0.21, "Si": 0.0, "Hf": 0.05, "Tb": 0.0, "Ti": 0.74}, "threshold_shift_V": 0.931, "largest_force_left_eV_per_angstrom": 0.114, "dopants": {"Tb": {"effective_coordination_number": 4.93, "oxygen_bond_angstrom": 2.214, "share_of_its_oxygens_on_Si": 0.27, "share_of_its_oxygens_on_Hf": 0.64}, "Ti": {"effective_coordination_number": 4.54, "oxygen_bond_angstrom": 1.89, "share_of_its_oxygens_on_Si": 0.12, "share_of_its_oxygens_on_Hf": 0.88}}, "Si_O_Si_bridges": 41, "oxygens_on_one_Si": 14, "O_O_bonds": 0}, "structure_from_the_learned_potentials": {"cell_angstrom": [10.5, 10.5, 29.0], "elements": "O O O Si O O Si O O Si Si Si O O Si Si O Si O Si O Si Si Si O O Si O Si O O O Si Si O O Si O O Si O O Si O O O O O O O O O O Si O Si Si O O Si O O O O O O O O Si O O O O Hf Hf O O O O O O O O Hf Hf O O Hf O O O Hf O O O O Hf Hf O O O O Hf O Hf O O O Hf O Hf Hf O O O O O Hf Hf Hf O O O Hf Hf O O Hf O Hf O O O Hf O Hf O O O O Hf O Hf O O Tb O O O O Tb O O O O Ti O O Ti Ti O O O O Ti Ti Ti", "tags": "01101111001111000100001000001101110101111011110100001100111001111000101021211221222121121211111111222211122221221211122112212211122222112112221111111111111111111111111", "positions_angstrom": [[9.99, 1.163, 5.447], [7.464, 0.698, 11.194], [6.401, 9.182, 16.387], [6.334, 0.602, 7.237], [10.277, 8.541, 9.421], [4.66, 7.98, 13.794], [9.098, 4.02, 11.267], [1.218, 9.738, 11.338], [8.33, 4.993, 7.939], [7.31, 4.896, 9.204], [9.743, 2.108, 9.231], [5.88, 7.694, 9.847], [9.186, 9.221, 11.654], [10.119, 3.408, 10.129], [10.016, 8.405, 7.828], [2.273, 7.023, 7.057], [2.165, 5.665, 6.159], [2.013, 5.901, 12.332], [5.89, 4.426, 8.523], [10.462, 2.546, 6.236], [2.137, 4.033, 8.228], [7.879, 7.685, 6.014], [4.273, 3.972, 13.533], [8.198, 4.75, 6.323], [9.816, 9.944, 7.327], [5.176, 10.099, 6.685], [4.969, 8.501, 6.907], [7.59, 0.715, 6.218], [4.372, 2.852, 10.853], [6.896, 6.464, 9.566], [8.616, 7.689, 7.451], [5.528, 1.982, 10.06], [6.14, 4.738, 15.706], [10.34, 9.717, 10.54], [2.608, 6.528, 8.582], [7.63, 4.084, 10.533], [9.007, 10.452, 6.002], [3.818, 4.178, 10.066], [5.333, 4.913, 14.317], [6.95, 1.248, 9.764], [6.794, 8.782, 10.68], [3.49, 7.952, 6.462], [9.818, 2.195, 13.706], [2.665, 7.374, 12.237], [8.122, 2.143, 9.053], [3.954, 9.675, 11.981], [8.546, 9.016, 5.25], [9.236, 5.52, 11.749], [6.987, 0.029, 8.602], [0.841, 7.789, 7.106], [8.214, 6.169, 5.48], [1.482, 3.083, 5.875], [4.843, 7.296, 11.031], [7.569, 9.695, 11.765], [6.249, 7.796, 6.169], [5.566, 3.624, 7.124], [2.576, 5.065, 9.437], [3.603, 9.264, 17.01], [10.097, 0.702, 9.962], [2.477, 4.132, 6.643], [10.492, 2.224, 7.819], [9.151, 2.876, 12.404], [6.207, 6.093, 16.557], [3.134, 1.873, 11.285], [7.639, 4.189, 15.464], [5.664, 2.043, 7.437], [4.088, 3.887, 6.496], [4.992, 8.235, 8.496], [4.101, 8.078, 12.258], [6.736, 4.058, 6.076], [1.703, 5.412, 10.777], [9.41, 3.754, 5.893], [3.668, 0.43, 21.736], [9.27, 0.303, 19.702], [2.256, 5.687, 22.221], [1.084, 8.838, 16.173], [3.119, 9.138, 19.855], [8.876, 2.188, 23.701], [8.878, 9.184, 23.702], [2.521, 5.737, 20.168], [1.141, 0.438, 21.936], [6.392, 3.939, 21.936], [0.819, 9.188, 23.748], [6.676, 6.063, 18.463], [10.172, 0.437, 23.328], [2.993, 4.815, 13.035], [7.731, 2.018, 19.953], [2.257, 9.187, 22.222], [0.401, 5.968, 16.639], [8.877, 5.689, 23.703], [0.486, 1.039, 13.395], [9.532, 4.602, 15.771], [4.996, 2.532, 19.376], [9.352, 9.382, 15.176], [2.232, 4.239, 18.111], [2.751, 7.073, 18.061], [7.427, 0.04, 15.179], [2.442, 0.372, 12.364], [8.92, 7.432, 21.744], [3.627, 9.185, 23.694], [8.92, 0.432, 21.745], [0.818, 2.188, 23.749], [3.672, 0.606, 19.308], [5.729, 7.844, 18.878], [3.94, 7.279, 19.663], [6.393, 0.44, 21.936], [3.667, 3.934, 21.738], [1.139, 3.937, 21.933], [4.92, 7.437, 23.323], [7.905, 5.804, 20.108], [7.508, 9.188, 22.229], [2.255, 2.188, 22.221], [9.058, 6.556, 15.059], [6.066, 2.187, 23.749], [4.995, 5.443, 19.412], [10.462, 3.407, 14.571], [9.876, 3.711, 17.563], [4.92, 0.436, 23.322], [10.172, 3.936, 23.327], [9.09, 3.864, 19.482], [5.257, 3.692, 16.639], [1.142, 7.436, 21.935], [6.393, 7.439, 21.938], [3.582, 3.986, 19.622], [4.92, 3.937, 23.322], [6.067, 5.687, 23.75], [10.24, 2.111, 19.553], [9.782, 7.796, 16.47], [6.556, 1.527, 16.762], [7.507, 2.188, 22.228], [3.625, 2.185, 23.692], [3.627, 5.688, 23.693], [0.82, 5.686, 23.748], [10.172, 7.436, 23.327], [8.416, 10.34, 17.908], [9.391, 7.559, 19.746], [3.669, 7.433, 21.736], [2.54, 2.207, 20.025], [7.786, 9.125, 20.068], [8.917, 3.936, 21.745], [7.507, 5.688, 22.23], [6.066, 9.189, 23.749], [4.34, 9.355, 15.17], [5.658, 0.136, 18.889], [3.822, 2.762, 14.541], [1.196, 2.258, 17.874], [2.546, 10.172, 14.361], [1.752, 0.145, 18.465], [3.567, 1.58, 17.33], [5.341, 0.527, 14.837], [9.466, 7.137, 12.98], [0.403, 7.778, 18.321], [8.636, 1.45, 14.517], [10.363, 5.581, 19.519], [0.762, 6.198, 13.281], [6.798, 9.388, 18.246], [7.248, 9.576, 13.334], [10.357, 9.271, 20.192], [6.545, 2.262, 18.473], [4.712, 2.039, 16.017], [7.337, 3.988, 18.389], [5.044, 3.367, 12.239], [8.326, 7.437, 17.941], [0.541, 1.088, 16.175], [2.007, 8.95, 17.823], [1.271, 5.873, 18.278], [0.62, 10.357, 15.043]]}, "structure_after_r2SCAN": {"cell_angstrom": [10.5, 10.5, 29.0], "elements": "O O O Si O O Si O O Si Si Si O O Si Si O Si O Si O Si Si Si O O Si O Si O O O Si Si O O Si O O Si O O Si O O O O O O O O O O Si O Si Si O O Si O O O O O O O O Si O O O O Hf Hf O O O O O O O O Hf Hf O O Hf O O O Hf O O O O Hf Hf O O O O Hf O Hf O O O Hf O Hf Hf O O O O O Hf Hf Hf O O O Hf Hf O O Hf O Hf O O O Hf O Hf O O O O Hf O Hf O O Tb O O O O Tb O O O O Ti O O Ti Ti O O O O Ti Ti Ti", "tags": "01101111001111000100001000001101110101111011110100001100111001111000101021211221222121121211111111222211122221221211122112212211122222112112221111111111111111111111111", "positions_angstrom": [[9.99, 1.163, 5.447], [7.45, 0.696, 11.184], [6.61, 9.146, 16.175], [6.334, 0.602, 7.237], [10.27, 8.532, 9.411], [4.778, 7.944, 13.643], [9.13, 4.025, 11.229], [1.329, 9.687, 11.184], [8.33, 4.993, 7.939], [7.31, 4.896, 9.204], [9.76, 2.13, 9.227], [5.921, 7.683, 9.8], [9.25, 9.289, 11.6], [10.144, 3.462, 10.067], [10.016, 8.405, 7.828], [2.273, 7.023, 7.057], [2.165, 5.665, 6.159], [2.061, 5.958, 12.304], [5.89, 4.426, 8.523], [10.462, 2.546, 6.236], [2.137, 4.033, 8.228], [7.879, 7.685, 6.014], [4.397, 4.068, 13.428], [8.198, 4.75, 6.323], [9.816, 9.944, 7.327], [5.176, 10.099, 6.685], [4.969, 8.501, 6.907], [7.59, 0.715, 6.218], [4.411, 2.892, 10.764], [6.944, 6.472, 9.519], [8.616, 7.689, 7.451], [5.559, 2.005, 10.006], [6.469, 4.71, 15.45], [10.401, 9.74, 10.483], [2.608, 6.528, 8.582], [7.645, 4.1, 10.536], [9.007, 10.452, 6.002], [3.848, 4.224, 10.016], [5.56, 4.946, 14.136], [6.966, 1.251, 9.748], [6.846, 8.753, 10.649], [3.49, 7.952, 6.462], [10.03, 2.148, 13.505], [2.695, 7.436, 12.149], [8.142, 2.147, 9.058], [4.1, 9.643, 11.793], [8.546, 9.016, 5.25], [9.291, 5.497, 11.766], [6.987, 0.029, 8.602], [0.841, 7.789, 7.106], [8.214, 6.169, 5.48], [1.482, 3.083, 5.875], [4.894, 7.21, 10.957], [7.619, 9.689, 11.71], [6.249, 7.796, 6.169], [5.566, 3.624, 7.124], [2.578, 5.075, 9.423], [3.897, 9.312, 16.794], [10.145, 0.734, 9.956], [2.477, 4.132, 6.643], [10.492, 2.224, 7.819], [9.204, 2.815, 12.296], [6.582, 6.065, 16.293], [3.181, 1.902, 11.163], [7.942, 4.128, 15.136], [5.664, 2.043, 7.437], [4.088, 3.887, 6.496], [4.992, 8.235, 8.496], [4.17, 8.055, 12.134], [6.736, 4.058, 6.076], [1.726, 5.406, 10.781], [9.41, 3.754, 5.893], [4.044, 0.412, 21.414], [9.598, 0.282, 19.354], [2.631, 5.669, 21.899], [1.376, 8.829, 15.92], [3.395, 9.107, 19.583], [9.252, 2.17, 23.379], [9.254, 9.166, 23.38], [2.858, 5.717, 19.839], [1.516, 0.419, 21.614], [6.767, 3.92, 21.614], [1.194, 9.17, 23.426], [7.017, 6.044, 18.192], [10.548, 0.418, 23.006], [3.111, 4.942, 13.021], [8.075, 2.0, 19.635], [2.632, 9.169, 21.899], [0.726, 5.959, 16.307], [9.253, 5.67, 23.381], [0.683, 1.004, 13.149], [9.839, 4.602, 15.45], [5.335, 2.511, 19.113], [9.64, 9.277, 14.871], [2.603, 4.232, 17.762], [3.086, 7.06, 17.723], [7.695, 0.028, 15.086], [2.574, 0.337, 12.16], [9.295, 7.413, 21.422], [4.002, 9.167, 23.372], [9.296, 0.414, 21.423], [1.194, 2.17, 23.427], [3.974, 0.572, 19.023], [6.058, 7.813, 18.622], [4.253, 7.26, 19.334], [6.768, 0.421, 21.614], [4.043, 3.916, 21.416], [1.514, 3.919, 21.611], [5.295, 7.419, 23.001], [8.27, 5.783, 19.808], [7.884, 9.17, 21.907], [2.63, 2.17, 21.899], [9.185, 6.535, 14.936], [6.442, 2.169, 23.427], [5.326, 5.426, 19.106], [10.765, 3.362, 14.288], [10.202, 3.725, 17.24], [5.295, 0.418, 22.999], [10.548, 3.918, 23.005], [9.452, 3.845, 19.161], [5.627, 3.663, 16.424], [1.517, 7.418, 21.613], [6.769, 7.42, 21.616], [3.923, 3.968, 19.297], [5.295, 3.919, 23.0], [6.442, 5.668, 23.428], [10.573, 2.091, 19.221], [10.09, 7.758, 16.221], [6.87, 1.497, 16.519], [7.882, 2.17, 21.906], [4.0, 2.167, 23.37], [4.002, 5.67, 23.371], [1.195, 5.668, 23.426], [10.548, 7.418, 23.005], [8.716, 10.288, 17.541], [9.753, 7.521, 19.447], [4.044, 7.415, 21.414], [2.87, 2.203, 19.716], [8.133, 9.132, 19.761], [9.293, 3.917, 21.423], [7.883, 5.67, 21.908], [6.442, 9.171, 23.427], [4.597, 9.388, 14.952], [5.947, 0.1, 18.632], [3.98, 2.861, 14.452], [1.535, 2.254, 17.537], [2.785, 10.206, 14.158], [2.042, 0.142, 18.195], [3.86, 1.587, 17.095], [5.594, 0.571, 14.629], [9.478, 7.221, 12.891], [0.752, 7.722, 18.041], [8.924, 1.381, 14.386], [10.72, 5.544, 19.206], [0.815, 6.265, 13.259], [7.08, 9.357, 18.003], [7.358, 9.504, 13.281], [10.69, 9.265, 19.838], [6.868, 2.293, 18.186], [4.981, 2.045, 15.769], [7.695, 3.988, 18.098], [5.096, 3.409, 12.133], [8.648, 7.421, 17.69], [0.742, 1.031, 15.929], [2.287, 8.947, 17.562], [1.62, 5.842, 17.94], [0.85, 10.312, 14.786]]}, "notes_on_the_results": {"known_limit": "Where our DFT code holds a lanthanide's 4f shell in the core, it uses pslibrary's PAW files with an added f projector. That projector was set by agreement with VASP, so a repeat in VASP isn't wholly independent. "}, "run_times": ["melt and quench of 2 cells with the learned potential PET-MAD, 64 runs (167 atoms): 2,082 to 5,155 s each on 4 vCPUs (AMD EPYC, Intel Xeon).", "r²SCAN relaxation in our DFT code, 128 runs (167 atoms): 120 to 1,335 s each on 16 vCPUs (AMD EPYC, Intel Xeon).", "HSE06 single point in our DFT code, 4 runs (167 atoms): 457 to 1,070 s each on 16 vCPUs (AMD EPYC, Intel Xeon)."]}